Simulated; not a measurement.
{"formula": "Cu2HgSiTe2S2", "space_group": "C2", "property": "point defect", "of": {"defect": "La on Hg's site"}, "method": {"name": "r²SCAN supercell at one k-point, searched from several starting structures in PBEsol, corrected for its size, and set against HSE06's band edges", "program": "VASP 6.6.1, with our DFT code for the band edges and the permittivity, and pydefect 0.10.1 for the correction"}, "notes": ["The band edges are HSE06's, by our DFT code, 1.0 eV apart. Aligned by the mean electrostatic potential, HSE06's valence-band top lies 0.51 eV below r²SCAN's, and its conduction-band bottom 0.12 eV above r²SCAN's, whose gap is 0.39 eV with the supercell's settings. These values leave out spin–orbit coupling, which narrows the ground state's gap by 0.04 eV. Unless it is said below, a deep level stays put while those edges move, so its depth changes by that edge's shift.", "Only the nearest neighbours are listed, so longer bonds may be left out.", "The remaining notes are on the crystal's structure and ground state.", "r²SCAN puts Cu's and Ag's filled d levels too high, so such a compound's gap is typically 0.6 to 1.1 eV too narrow, and can close."], "caution": "Some of these results are doubtful; see the notes after them.", "structure": {"cell": {"a": 12.314, "b": 5.816, "c": 5.8, "beta": 116.01}, "sites": [["Cu", "4c", 0.2499, 0, 0.3033], ["Hg", "2a", 0, 0.5007, 0], ["Si", "2b", 0, 0.0482, 0.5], ["Te", "4c", 0.1412, 0.7927, 0.861], ["S", "4c", 0.1261, 0.2376, 0.4032]], "relaxed_in": "r²SCAN", "starting_structure": "a calculated one from the Open Quantum Materials Database"}, "values": {"stable_charges": null, "transition_levels": null, "formation_energy_with_fermi_level_at_valence_band_top_eV": null, "formation_energy_with_fermi_level_in_mid_gap_eV": null}, "ground_state": {"method": "r²SCAN", "program": "our DFT code", "energy_above_hull_meV_per_atom": 76, "magnetic_order": "none"}, "notes_on_the_results": {"notes": ["Charges from +1 to −1 were calculated, in a supercell of 48 atoms whose images lie 10.8 Å apart. There, at one mean-value k-point, away from Γ, VASP relaxed twelve defect structures with PBEsol, and then, with r²SCAN, the best at each charge that the defect held. A relaxation stops, often at its first step in the second functional, once it is predicted to gain under 4 meV more in the first or 8 meV in the second, and that gain is counted. One that runs out of steps may have up to 50 meV left. The size correction (after Kumagai and Oba) uses a static permittivity of 12.1 to 15.4 by axis, from our DFT code's perturbation theory with r²SCAN. That functional gives this crystal a direct gap of only 0.39 eV, so the permittivity is a rough one, from a coarse k-mesh that avoids the points of high symmetry.", "The defect's levels aren't settled, since at a charge of −1 the whole cell rearranged. Started from the same rearrangement, the perfect supercell gains nothing that matters in PBEsol, so the rearrangement is the defect's own, and reaches too far for this cell.", "The study goes on without counting those runs of the defect, so none of the numbers below is settled. As the Fermi level rises through the gap, the defect's charge goes from +1 to 0. (+1/0) is shallow: no deeper state of its electron was found, and a hydrogen-like model with a calculated band mass of 0.14 free-electron masses binds it by under 0.01 eV.", "At a charge of +1, it has 2 S at 2.74 to 2.79 Å, 3 Te at 3.04 to 3.50 Å and 1 Cu at 3.25 Å, where Hg had 2 S at 2.65 Å and 2 Te at 2.79 Å, and lies 1.0 Å off the site.", "Formation energy, not settled: 1.31 eV with the Fermi level in mid-gap (0.81 eV at the valence-band top and 1.81 eV at the conduction-band bottom), under the conditions of growth that favour the defect most, with chemical potentials, counted from the elements at 0 K, of −5.17 eV for La and −0.22 eV for Hg, in equilibrium with solid Cu₄Si from our own calculations, solid HgTe from the Materials Project, solid SiS₂ from the Materials Project, solid Cu₅Si₂S₇ (structure by analogy), solid Cu₃SiTe₄ from Alexandria and solid La₃CuSiS₇ from the Materials Project. These energies put the crystal 76 meV per atom above its competing phases of other formulas, so it is taken as level with them, which narrows the chemical potentials' range or fixes them.", "At a charge of −1 at least one starting structure didn't settle, or rearranged the whole cell, and is left out. Where La has a partly filled d or f shell, its levels are less sure, since r²SCAN misplaces such a shell.", "These further numbers aren't settled. Another state at a charge of −1 isn't counted, since the whole cell rearranged. If it is counted, then by r²SCAN's own states, at +1 and −1, the uncounted state at a charge of −1 misses being stable by 0.02 eV."], "on_the_method": {"known_error": "Twenty donors' levels were 0.15 eV from measured ones on average, but the seven deeper than 0.1 eV were 0.4 off and the worst 1.4; formation energies were 0.5 eV off for Schottky and Frenkel pairs, nearly all in halides, and a like calculation of neutral oxygen vacancies was 0.8 eV off."}}, "run_times": {"this_property": ["Our DFT code, r²SCAN single point (8 atoms, 48 k-points): 9 s on 4 vCPUs (AMD EPYC).", "Our DFT code, HSE06 single point with band energies (8 atoms, 75 k-points, bands at 2 k-points): 3.2 min on 16 vCPUs (Intel Xeon).", "Our DFT code, r²SCAN single point with band energies (8 atoms, 5×5×5 k-mesh, bands at 4 k-points): 17 s on 4 vCPUs (AMD EPYC).", "Our DFT code, r²SCAN DFPT permittivity and Born charges with their ground state (8 atoms, 50 k-points): 2.5 min on 16 vCPUs (AMD EPYC).", "Our DFT code, r²SCAN DFPT Γ-point phonons with their ground state (8 atoms, 50 k-points): 13 min on 16 vCPUs (Intel Xeon).", "pydefect, finite-size charge corrections, 12 runs: 2 to 3 s each on 4 vCPUs (AMD EPYC), summing to 31 s.", "Its runs, timed or not, include those on the perfect crystal, and any on an element, but not those behind its hull of competing phases."]}}